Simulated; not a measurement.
{"formula": "Ti5Si3", "space_group": "P6_3/mcm", "property": "relaxed structure and ground state", "method": {"name": "OFR2", "program": "VASP 6.6.1", "in_general": "The crystal is relaxed with density functional theory in VASP, a plane-wave PAW code, using OFR2, a meta-GGA functional that takes the density's Laplacian in place of the orbitals' kinetic energy, with spin. DFT starts from a learned potential's guess (PET-MAD or PET-OMat) where that lies near the starting structure, and from the starting structure too where the guess goes far. A few collinear magnetic orders are tried wherever a moment survives, and the relaxation keeps the starting symmetry unless such an order lowers it. All this is at 0 K, for perfectly ordered crystals, without zero-point energy, spin–orbit coupling, a Hubbard U or long-range dispersion forces. VASP gives the energies, forces and stresses, and our own optimiser moves the atoms and the cell, with the stress corrected for the finite cutoff. In our tests 14 of 17 magnets with up to four atoms gave a result, for 4 to 38 core-hours each, and most larger ones hadn't after three hours on 16 CPUs. Its stress missed its energy's slope by enough to move the volumes of elemental H, Mn and Fe by 4 to 5%, and its forces on Zr were noisy by up to 0.08 eV/Å. Two elements that it doesn't take here converged in it to energies that seem too low by over 0.1 eV per atom, and a compound could do the same.", "caveats": ["In our tests this functional took one or more elements, which it isn't run on, to energies that seem too low by over 0.1 eV per atom. A compound could do the same."]}, "values": {"volume_Å3_per_atom": 15.14, "density_g_per_cm3": 4.44, "formation_energy_eV_per_atom": -0.774, "band_gap_eV": 0.0, "magnetic_order": "none"}, "structure": {"cell": {"a": 7.416, "c": 5.086}, "sites": [["Ti", "4d", "1/3", "2/3", 0], ["Ti", "6g", 0.2502, 0, 0.25], ["Si", "6g", 0.608, 0, 0.25]], "relaxed_in": "OFR2", "starting_structure": "a measured one from the Crystallography Open Database", "before_relaxation": {"space_group": "P6_3/mcm", "cell": {"a": 7.465, "c": 5.162}, "sites": [["Ti", "4d", "1/3", "2/3", 0], ["Ti", "6g", 0.23, 0, 0.25], ["Si", "6g", 0.6, 0, 0.25]]}}, "measured": ["Measured at an unlisted temperature: a = 7.465 Å and c = 5.162 Å (Journal of Metals 3, 772, 1951; COD 1541130). The relaxed volume is 2.8% smaller. In the measured cell, the relaxed fractional coordinates put every atom within 0.16 Å of its measured place."], "notes_on_the_results": {"notes": ["Relaxed Ti₅Si₃: space group P6_3/mcm, 16 atoms in the primitive cell, 15.14 Å³ per atom, 4.44 g/cm³", "Neighbours: Ti1 has 8 Ti (2 at 2.54 and 6 at 3.10 Å) and 6 Si at 2.62 Å. Ti2 has 5 Si (2 at 2.55, 1 at 2.65 and 2 at 2.75 Å) and 10 Ti (4 at 3.10, 4 at 3.15 and 2 at 3.21 Å). Si has 9 Ti at 2.55 to 2.75 Å. The shortest Si–Si distance is 3.01 Å.", "Formation energy: −0.774 eV per atom, from hcp Ti (space group P6_3/mmc) and Si (space group Fd-3m).", "Magnetism: no moments. No lower state came from starting with parallel spins.", "Band gap (OFR2): none, so it is a metal. The density of states at the Fermi level, averaged over about 0.1 eV, is 0.51 per eV per atom."]}, "run_times": {"this_calculation": ["VASP, OFR2 single point, 3 runs (16 atoms, light settings): from 7.2 min (175 k-points) to 20 min (175 k-points, spin-polarised) on 4 vCPUs (AMD EPYC), summing to 37 min.", "VASP, OFR2 single point (16 atoms, 216 k-points): 3.7 min on 16 vCPUs (AMD EPYC).", "The learned potential PET-OMat, finite-difference Hessian to precondition DFT's relaxation, 2 runs (16 atoms): 9 to 11 s each on 4 vCPUs (AMD EPYC).", "VASP, OFR2 relaxation, 2 runs (16 atoms): 7.1 min (96 k-points, 4 steps) and 8.8 min (216 k-points, 3 steps) on 16 vCPUs (AMD EPYC).", "VASP, OFR2 single point with band energies (16 atoms, 216 k-points, bands at 72 k-points): 5.6 min on 16 vCPUs (AMD EPYC).", "Together these used 9.2 vCPU-hours."]}}